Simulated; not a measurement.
{"formula": "C4H6ClN3Zn", "space_group": "P2_1/c", "property": "Bader charges", "method": {"name": "r²SCAN+rVV10, with Bader's analysis of the density", "program": "our DFT code", "known_error": "In our tests on over 100 crystals, our DFT code's and VASP's mean charges of an element differed by 0.01 e in the median, and by about 0.3 e at most, in perchlorates, where our DFT code's match a calculation with all the electrons."}, "notes": ["Sites are numbered by element in the order of the structure's list, and are given only where an element's atoms differ by 0.05 e or more.", "A Bader charge is not an oxidation state: in a salt it's usually smaller, and in an alloy it also counts how the atoms share the space.", "Our own script averages the atoms' charges, and gives any maximum of the density on a bond between two like atoms of a non-metal or metalloid to those atoms.", "The remaining notes are on the crystal's structure and ground state.", "The gap in r²SCAN+rVV10 is typically 20 to 30% too narrow, by our tests."], "values": {"mean_charges_e": {"Zn": 1.23, "C": 0.53, "N": -1.03, "H": 0.07, "Cl": -0.68}, "charges_of_unlike_sites_e": {"C1": 1.08, "C2": -0.01, "C3": 1.08, "C4": -0.01, "N1": -0.87, "N2": -1.34, "N3": -0.87}, "mean_basin_volumes_Å3": {"Zn": 11.4, "C": 8.5, "N": 13.1, "H": 6.3, "Cl": 33.6}}, "structure": {"cell": {"a": 7.356, "b": 9.218, "c": 9.758, "beta": 99.49}, "sites": [["Zn", "4e", 0.1945, 0.0575, 0.139], ["C", "4e", 0.0156, 0.6964, 0.7566], ["C", "4e", 0.1547, 0.6951, 0.8849], ["C", "4e", 0.2158, 0.2507, 0.8985], ["C", "4e", 0.3801, 0.1786, 0.4774], ["N", "4e", 0.0182, 0.6062, 0.6513], ["N", "4e", 0.1289, 0.2112, 0.2703], ["N", "4e", 0.1298, 0.1411, 0.9479], ["H", "4e", 0.2058, 0.6954, 0.4114], ["H", "4e", 0.097, 0.6526, 0.9731], ["H", "4e", 0.2714, 0.6284, 0.8686], ["H", "4e", 0.3432, 0.0788, 0.5266], ["H", "4e", 0.4457, 0.2511, 0.5589], ["H", "4e", 0.477, 0.1516, 0.4081], ["Cl", "4e", 0.4845, 0.5144, 0.6896]], "relaxed_in": "r²SCAN+rVV10", "starting_structure": "a measured one from the Crystallography Open Database"}, "ground_state": {"method": "r²SCAN+rVV10", "program": "our DFT code", "energy_above_hull_meV_per_atom": 124, "magnetic_order": "none"}, "notes_on_the_results": {"notes": ["The basins leave out 4% of the cell, where the density is under 0.001 electrons per bohr³."]}, "run_times": {"this_property": ["Our DFT code, r²SCAN+rVV10 single point with Bader charges (60 atoms, 60 k-points): 34 s on 16 vCPUs (AMD EPYC)."]}}